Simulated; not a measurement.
{"formula": "NiPdSi2", "space_group": "P2_1/m", "property": "dilute substitutional solute", "of": {"solute": "Sb"}, "method": {"name": "r²SCAN supercell, relaxed in a fixed cell and corrected for its strain", "program": "dft", "known_error": "In pure non-magnetic metals, plain r²SCAN missed 22 measured heats of solution by 0.13 eV on average and up to 0.5, 32 changes of volume by 0.6 Å³ and up to 3.8, with transition metals' the worst, and 18 bindings with a vacancy by 0.07 eV and up to 0.2, and all three heats at saturation were 0.3 to 0.7 eV too high; no compound was checked."}, "notes": ["One atom of Sb took the place of one of Si or Pd or Ni in a supercell of 64 atoms that repeats every 10.4 Å, and the atoms were relaxed in the fixed cell. Each of four unlike sites was calculated.", "No site between the atoms was calculated. Each relaxation kept its starting symmetry, so a lower form with less would have been missed. Zero-point motion and the entropy of vibrations are left out.", "An element's sites are numbered in the order in which the structure lists them."], "caution": "Some of these results are doubtful; see the notes after them.", "structure": {"cell": {"a": 5.359, "b": 3.41, "c": 5.86, "beta": 90.45}, "sites": [["Ni", "2e", 0.0071, 0.25, 0.3098], ["Pd", "2e", 0.5031, 0.25, 0.1958], ["Si", "2e", 0.1587, 0.25, 0.9208], ["Si", "2e", 0.704, 0.25, 0.578]], "relaxed_in": "r²SCAN", "starting_structure": "an ordered model of a disordered alloy, made by putting other elements into a structure from the Materials Project or the Crystallography Open Database and relaxing it with the learned potential PET-OMat"}, "values": {"replaces": "Si", "site": ["Si", "2e", 0.704, 0.25, 0.578], "heat_of_solution_from_its_element_eV": 0.95, "chemical_potential_of_the_replaced_atom_for_that_heat_from_its_element_eV": -0.09, "heat_of_solution_at_saturation_eV": 0.98, "change_of_volume_Å3_per_solute_atom": 11.0}, "ground_state": {"method": "r²SCAN", "program": "dft", "energy_above_hull_meV_per_atom": 38, "magnetic_order": "none"}, "notes_on_the_results": {"notes": ["Its heat of solution on Si2 is 0.95 eV, counted from rhombohedral Sb (space group R-3m). That is for the growth of the host that favours the solute most, with a chemical potential, counted from the element at 0 K, of −0.09 eV for Si, in equilibrium with solid NiPdSi (structure by analogy). It would be 1.20 eV on Si1, 3.02 eV on Pd and 3.32 eV on Ni, in the growth that favours each. At saturation the heat on Si2 is 0.98 eV, with chemical potentials, counted from the elements at 0 K, of −0.03 eV for Sb and −0.09 eV for Si, in equilibrium with solid NiSi₂ from the Materials Project, solid NiPdSi (structure by analogy) and solid PdSb₂ from the Materials Project. That heat depends on how stable solid NiPdSi really is, for which only a predicted structure was used. The higher that is, the less dissolves. The host lies 38 meV per atom above its competing phases, which set the chemical potentials. Its own atoms' are on average that much higher, and one element's may be several times that, which would shift the heats.", "Relaxing moves the nearest atoms: 3 Ni by 0.27 Å outwards on average; 3 Pd by 0.08 Å outwards on average. By the cell's stress and the host's bulk modulus, each atom of Sb would swell the crystal by 11.0 Å³, or 82% of a mean atom's volume. For the fixed cell's strain, 0.05 eV has been taken off its energy there. For so large a misfit, larger cells changed the heats by up to 0.2 eV in our tests. No moment was put on the solute.", "The remaining notes are on the crystal's structure and ground state.", "Another structure of this formula, one from the Materials Project in space group Pmc2_1, lies 9 meV per atom below the crystal."]}, "run_times": {"this_property": ["Choice of a supercell: 2 s on 16 vCPUs (AMD EPYC).", "r²SCAN single point, 11 runs: from 14 s (8 atoms, 1,440 k-points) to 5.1 min (64 atoms, 180 k-points) on 16 vCPUs (AMD EPYC), summing to 23 min.", "r²SCAN relaxation in a fixed cell, 8 runs (64 atoms, 3×3×3 k-mesh): from 61 s (4 steps) to 1.7 min (9 steps) on 16 vCPUs (AMD EPYC), summing to 11 min.", "Together these used 9.0 vCPU-hours.", "Its runs, timed or not, include those on the perfect crystal, but not any shared ones behind its elements' energies and its competing phases."]}}